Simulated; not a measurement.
{"formula": "RhP2", "space_group": "P2_1/c", "property": "band gap", "method": {"name": "HSE06, without phonons or spin–orbit coupling, but for the values that name the coupling", "program": "dft", "known_error": "In our tests on 13 compounds of Ru, Rh or Os without moments, to which it gave under 2.3 eV, HSE06's gap was always wider than the measured one, by 0.35 eV on average."}, "notes": ["HSE06's band edges were sought on its k-mesh, at points where the ground state's bands lie at or near their edges, and where its own levels pointed to a narrower gap. So a place that symmetry doesn't fix is usually taken from those bands, and is only rough.", "Coordinates of k are in the reciprocal axes of the conventional cell."], "values": {"band_gap_eV": 0.82, "gap_type": "indirect", "valence_top_at": "near k = (0.42, 0.48, −0.54)", "conduction_bottom_at": "Γ", "least_direct_gap_eV": 1.15, "least_direct_gap_at": "zone-boundary point k = (0.5, 0, 0)", "band_gap_with_spin_orbit_eV": 0.82}, "measured": ["Measured: optical gap 1.0 eV (powder, 298 K, approximate, diffuse reflectance).", "Measured: optical gap 1.0 eV (300 K, direct, approximate)."], "structure": {"cell": {"a": 5.766, "b": 5.81, "c": 5.858, "beta": 112.47}, "sites": [["Rh", "4e", 0.2278, 0.0016, 0.2105], ["P", "4e", 0.1656, 0.1226, 0.8131], ["P", "4e", 0.3398, 0.6199, 0.1335]], "relaxed_in": "r²SCAN", "starting_structure": "a calculated one from the Materials Project"}, "ground_state": {"method": "r²SCAN", "program": "dft", "energy_above_hull_meV_per_atom": 0, "band_gap_eV": 0.45, "magnetic_order": "none"}, "notes_on_the_results": {"notes": ["Spin–orbit coupling doesn't change the gap in r²SCAN on this structure, and so is taken not to change HSE06's."]}, "run_times": {"this_property": ["HSE06 single point with band energies (12 atoms, 90 k-points, bands at 7 k-points): 1.9 min on 16 vCPUs (Intel Xeon).", "r²SCAN+SOC single point with band energies (12 atoms, 72 k-points, with a search for the band edges): 4.0 min on 16 vCPUs (AMD EPYC).", "Together these used 94 vCPU-minutes.", "Of these, the runs added for a study of the band edges with spin–orbit coupling used 64 vCPU-minutes."]}}